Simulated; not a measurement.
{"formula": "MgZr2TaN4", "space_group": "P2/m", "property": "plasma frequency and Fermi velocity", "method": {"name": "r²SCAN", "program": "The DFT code and BoltzTraP2 26.3.1", "known_error": "In our tests on 28 metals, its plasma frequencies missed the measured ones by 13% in the median and were mostly too high, most of all in the magnets Fe and FeSn, at 1.7 and 2.6 times the measured."}, "notes": ["BoltzTraP2 interpolated the bands from 1688 irreducible k-points. The sums over the Fermi surface are at 300 K, without spin–orbit coupling. The plasma frequency is Drude's, unscreened. All electrons are taken to have one mean free path λ, which isn't calculated. Correlations that make electrons heavier are left out."], "structure": {"cell": {"a": 5.447, "b": 3.168, "c": 5.494, "beta": 109.39}, "sites": [["Mg", "1a", 0, 0, 0], ["Zr", "1e", 0.5, 0.5, 0], ["Zr", "1g", 0.5, 0, 0.5], ["Ta", "1f", 0, 0.5, 0.5], ["N", "2m", 0.2347, 0, 0.7464], ["N", "2n", 0.2413, 0.5, 0.2523]], "relaxed_in": "r²SCAN", "starting_structure": "a calculated one from the Alexandria database"}, "values": {"plasma_frequency_eV": 5.97, "rms_fermi_velocity_1e5_m_per_s": 7.64, "resistivity_times_mean_free_path_1e-16_ohm_m2": 11.3, "lowest_plasma_frequency_eV": 5.35, "highest_plasma_frequency_eV": 6.5, "resistivity_times_mean_free_path_along_best_axis_1e-16_ohm_m2": 10.2, "resistivity_times_mean_free_path_along_worst_axis_1e-16_ohm_m2": 13.3}, "ground_state": {"method": "r²SCAN", "program": "dft", "energy_above_hull_meV_per_atom": 93, "magnetic_order": "none"}, "notes_on_the_results": {"notes": ["The plasma frequency is 6.50 eV along b, 5.98 at 9° from a and 5.35 at 9° from the normal to the ab plane, with a root mean square of 5.97. On their own k-mesh, these sums have 0.26 states per eV and atom at the Fermi level.", "The resistivity times λ is 10.2 × 10⁻¹⁶ Ω m² along b, 10.9 at 5° from a and 13.3 at 5° from the normal to the ab plane, with a harmonic mean of 11.3."]}, "run_times": {"this_property": ["r²SCAN single point with band energies, 5 runs (8 atoms, 490 k-points): from 5 s (bands at 241 k-points) to 16 s (bands at 320 k-points) on 16 vCPUs, summing to 49 s.", "BoltzTraP2, band interpolation and Boltzmann transport, 3 runs (8 atoms, 4 bands): from 7 s (241 irreducible k-points) to 18 s (1,688 irreducible k-points) on 4 vCPUs (AMD EPYC), summing to 34 s.", "Together these used 15 vCPU-minutes."]}}